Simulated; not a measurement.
{"formula": "La8AsSe4S3", "space_group": "R-3m", "property": "electric field gradients and quadrupole couplings", "method": {"name": "r²SCAN+rVV10", "program": "dft", "known_error": "In our tests on 74 crystals, 83 quadrupole couplings of various elements lay typically 10% from the measured ones, and within 25% four times in five, though small ones can be far off."}, "notes": ["The gradients are for atoms at rest. Vzz is the tensor's principal value of largest size. A coupling is the size of eQVzz/h, for the isotope's tabulated quadrupole moment Q (Stone, IAEA, INDC(NDS)-0833, 2021). A site's number counts its element's sites in the structure's order."], "caution": "Some of these results are doubtful; see the notes after them.", "values": {"sites": {"La1": {"Vzz_1e21_V_per_m2": -0.38, "asymmetry": 0.0, "isotope": "139La", "quadrupole_coupling_size_MHz": 1.9, "highest_NQR_line_MHz": 0.407}, "La2": {"Vzz_1e21_V_per_m2": -4.0, "asymmetry": 0.07, "isotope": "139La", "quadrupole_coupling_size_MHz": 19.9, "highest_NQR_line_MHz": 4.27}, "As": {"Vzz_1e21_V_per_m2": 0.33, "asymmetry": 0.0, "Vzz_axis": "along c", "isotope": "75As", "quadrupole_coupling_size_MHz": 2.45, "highest_NQR_line_MHz": 1.23}, "Se1": {"Vzz_1e21_V_per_m2": null}, "Se2": {"Vzz_1e21_V_per_m2": -1.06, "asymmetry": 0.29}, "S": {"Vzz_1e21_V_per_m2": -0.35, "asymmetry": 0.82, "isotope": "33S", "quadrupole_coupling_size_MHz": 0.586, "highest_NQR_line_MHz": 0.324}}}, "structure": {"cell": {"a": 8.479, "c": 20.988}, "sites": [["La", "6c", 0, 0, 0.2562], ["La", "18h", 0.1646, 0.8354, 0.5884], ["As", "3a", 0, 0, 0], ["Se", "3b", 0, 0, 0.5], ["Se", "9d", 0.5, 0, 0.5], ["S", "9e", 0.5, 0, 0]], "relaxed_in": "r²SCAN+rVV10", "starting_structure": "a calculated one from the Alexandria database"}, "ground_state": {"method": "r²SCAN+rVV10", "program": "dft", "energy_above_hull_meV_per_atom": 4, "magnetic_order": "none"}, "notes_on_the_results": {"notes": ["In 10²¹ V/m², Vzz comes out as −0.08 (asymmetry 0.00) at Se1. That isn't given as a value, since it changes much with the k-points.", "By Löwdin's projections, As's p orbital along the axis of Vzz holds 1.30 electrons, and the two across it 1.29 each on average. These counts move charge from anions to cations, so they compare only between sites with like neighbours, and to about 0.03 electron. In our tests an imbalance of under 0.2 electron followed the gradient poorly.", "At La1, La2, Se2 and S, a coarser mesh of k-points may change the gradient by up to a quarter, or by 0.04 × 10²¹ V/m² where it is small.", "Where the asymmetry is near 1, Vzz's sign and axis say little."]}, "run_times": {"this_property": ["r²SCAN+rVV10 single point with electric field gradients, 2 runs (16 atoms): 19 s (432 k-points) and 21 s (6×6×6 k-mesh) on 16 vCPUs (AMD EPYC).", "r²SCAN+rVV10 single point (16 atoms, 8×8×8 k-mesh): 47 s on 16 vCPUs (AMD EPYC).", "Together these used 23 vCPU-minutes."]}}